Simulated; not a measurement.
{"formula": "KCN", "space_group": "Pmmn", "property": "relaxed structure and ground state", "method": {"name": "LDA", "program": "dft", "in_general": "The crystal is relaxed with density functional theory in a plane-wave PAW code, using LDA, the local density approximation, with spin. DFT starts from a learned potential's guess (PET-MAD or PET-OMat) where that lies near the starting structure, and from the starting structure too where the guess goes far. A few collinear magnetic orders are tried wherever a moment survives, and the relaxation keeps the starting symmetry unless such an order lowers it. All this is at 0 K, for perfectly ordered crystals, without zero-point energy, spin–orbit coupling, a Hubbard U or long-range dispersion forces.", "caveats": ["Its PAW files were made for PBE, and in tests two programs' LDA formation energies typically differed by 0.01 eV per atom, and by 0.02 in oxides.", "At room temperature it is cubic, with its CN ions oriented at random. This is the ordered orthorhombic form that it takes when cold."]}, "values": {"volume_Å3_per_atom": 20.28, "density_g_per_cm3": 1.78, "formation_energy_eV_per_atom": -0.256, "band_gap_eV": 4.7, "least_direct_gap_eV": 5.04, "magnetic_order": "none"}, "structure": {"origin_choice": 2, "cell": {"a": 4.011, "b": 5.853, "c": 5.184}, "sites": [["K", "2a", 0.25, 0.25, 0.2229], ["C", "2b", 0.25, 0.75, 0.3665], ["N", "2b", 0.25, 0.75, 0.141]], "relaxed_in": "LDA", "starting_structure": "a calculated one from the Materials Cloud three-dimensional crystals database, as copied in the data set Massive Atomic Diversity", "before_relaxation": {"space_group": "Pmmn", "origin_choice": 2, "cell": {"a": 4.145, "b": 6.061, "c": 5.267}, "sites": [["K", "2a", 0.25, 0.25, 0.2275], ["C", "2b", 0.25, 0.75, 0.3602], ["N", "2b", 0.25, 0.75, 0.1366]]}}, "notes_on_the_results": {"notes": ["Relaxed KCN: space group Pmmn, 6 atoms in the primitive cell, 20.28 Å³ per atom, 1.78 g/cm³", "Neighbours: K has 4 N (2 at 2.75 and 2 at 2.96 Å) and 4 C (2 at 2.92 and 2 at 3.02 Å) [2 more C at 3.65 Å]. C has 1 N at 1.17 Å and 4 K (2 at 2.92 and 2 at 3.02 Å). N has 1 C at 1.17 Å and 4 K (2 at 2.75 and 2 at 2.96 Å).", "Formation energy: −0.256 eV per atom, from bcc K (space group Im-3m), graphite (space group P6_3/mmc) and N₂ molecules.", "Magnetism: no moments survive from a start with parallel spins.", "Band gap (LDA): 4.70 eV, indirect, from the zone-boundary point k = (0, 0, 0.5) to Γ. The least direct gap is 5.04 eV, at a point near k = (0, 0, 0.22). Here k is in the reciprocal axes of the conventional cell."]}, "run_times": {"this_calculation": ["LDA single point, 2 runs (6 atoms): 2 s (336 k-points) and 3 s (72 k-points, spin-polarised) on 4 vCPUs (AMD EPYC).", "LDA relaxation (6 atoms, 72 k-points, 7 steps): 8 s on 4 vCPUs (AMD EPYC).", "LDA single point with band energies, 3 runs (6 atoms, 72 k-points): from 2 s (bands at 15 k-points) to 3 s (bands at 114 k-points) on 4 vCPUs (AMD EPYC), summing to 7 s.", "Together these used 80 vCPU-seconds."]}}